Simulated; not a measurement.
{"material": "amorphous Zr₇₀Pb₃₀ oxide", "family": "optical oxide films and glasses", "design": {"base": "Zr", "second": "Pb", "second_percent": 30, "third": null, "third_percent": 0, "fourth": null, "fourth_percent": 0}, "nominal_atomic_percent": {"O": 62.96, "Pb": 11.11, "Zr": 25.93}, "method": "One cell of this glass, which learned potentials quenched from the melt and DFT then relaxed. One cell's values scatter about the glass's. Springs kept the hot anions from pairing. So fast a quench leaves more disorder than a real glass has, and the composition may really crystallise or unmix. VASP then calculated the cells in r²SCAN+rVV10 at one k-point, without spin. A learned potential proposes how the ions follow a strain or a field, and directions in which it slides are pinned. That can leave one cell's modulus a fifth too high. The moduli are Voigt's averages, an upper bound. Neighbours are counted within 1.32 times the cation's usual distance to its three nearest anions, and their means are over the cations. The mean bond length averages each kind of bond's median. The formation energy is from the elements' crystals and molecules, with no correction. The electrons' responses are plain r²SCAN's. The spectrum is of independent electrons on a finer mesh, with the empty bands raised by HSE06's shift. Tauc's line is fitted where α is 30,000 to 200,000 per cm, and no gap is given where it ends well below the cells' lowest transitions. The index is at 633 nm, from ε∞ in a finite field, with that spectrum's dispersion.", "check_against_measurements": {"summary": "Against measurements on dense films and bulk glasses of oxides and oxynitrides, this method's mean error, and its root-mean-square error in a change, were: density 1% low and 5% (45 cases); Young's modulus 18% low and 21% (29 cases); index 1% high and 3% (34 cases); dielectric constant κ 3% low and 37% (76 cases); Tauc gap 13% low and 23% (31 cases, and 1 with no value). Over amorphous materials of all sorts, they were 1% high and 2% for 50 bond lengths, and 1% high and 13% for 53 coordination numbers. No formation energy or thermal conductivity was compared.", "properties": {"density": {"bar": "met", "least_change_taken_as_resolved": "12%"}, "Young's modulus": {"bar": "missed, with an error in a change of 21% (23% among films), against a bar of 11% and 64% for predicting no change", "least_change_taken_as_resolved": "26%"}, "refractive index": {"bar": "missed, with an error in a change of 4.1% among films, against a bar of 3.5% and 19% for predicting no change", "least_change_taken_as_resolved": "7%"}, "dielectric constant κ": {"bar": "missed, with an error in a change of 37% (45% among films), against a bar of 15% and 90% for predicting no change", "least_change_taken_as_resolved": "57%"}, "Tauc gap": {"bar": "missed, with an error in a change of 23%, against a bar of 9% and 39% for predicting no change", "least_change_taken_as_resolved": "26%"}, "mean bond length": {"bar": "missed, with an error in a change of 2.7% among films, against a bar of 2% and 22% for predicting no change", "least_change_taken_as_resolved": "4%"}, "mean coordination number": {"bar": "missed, with an error in a change of 13% (15% among films), against a bar of 10% and 69% for predicting no change", "least_change_taken_as_resolved": "17%"}}}, "known_limit": "In the comparison with measurements, five of nine films with much La or Zr had a calculated κ of 1.6 to 1.8 times the measured one, though two of LaLuO₃ had a third too little. So a rise in κ that comes from adding either may not be real.", "atoms_in_the_cell": {"O": 64, "Pb": 12, "Zr": 26}, "density_g_per_cm3": 6.234, "youngs_modulus_gpa": 78.219, "mean_coordination": 5.737, "mean_bond_length_angstrom": 2.211, "formation_energy_ev_per_atom": -3.049, "bulk_modulus_gpa": 61.518, "shear_modulus_gpa": 30.362, "failures": [], "structure_from_the_learned_potential": {"cubic_cell_side_angstrom": 11.61, "positions_angstrom": {"O": [[1.04, 9.786, 8.148], [0.717, 8.682, 0.606], [7.172, 4.604, 5.16], [6.222, 7.862, 0.108], [8.678, 10.539, 4.913], [9.634, 5.471, 6.987], [6.614, 1.291, 2.72], [10.301, 5.091, 1.276], [5.455, 1.824, 10.564], [10.812, 10.59, 10.235], [9.464, 7.582, 1.308], [0.786, 6.452, 2.293], [5.159, 4.364, 7.311], [2.252, 1.846, 10.914], [9.869, 11.562, 7.393], [10.469, 2.07, 9.459], [4.72, 6.315, 5.039], [5.07, 3.243, 4.41], [8.715, 7.239, 9.496], [6.279, 1.311, 5.824], [11.006, 2.584, 3.136], [4.398, 8.372, 7.56], [0.483, 5.058, 4.83], [7.307, 3.787, 9.016], [3.273, 4.128, 9.59], [3.695, 0.748, 1.47], [3.557, 6.369, 11.498], [2.705, 9.693, 5.867], [3.951, 10.367, 3.292], [1.108, 5.557, 11.433], [2.222, 7.16, 5.446], [3.267, 0.968, 5.303], [6.346, 6.757, 8.725], [8.453, 7.5, 3.999], [4.633, 11.088, 9.433], [7.08, 9.698, 9.552], [7.111, 9.964, 6.775], [9.555, 8.285, 7.385], [0.743, 5.028, 8.533], [7.093, 7.277, 6.31], [2.339, 10.583, 10.935], [1.833, 9.101, 3.44], [8.276, 0.459, 11.001], [11.34, 7.537, 10.135], [0.486, 0.038, 4.42], [9.573, 5.221, 3.796], [0.462, 7.207, 7.223], [3.081, 6.195, 7.71], [3.58, 7.095, 2.602], [9.727, 4.917, 9.691], [7.669, 5.429, 0.379], [5.669, 4.923, 10.6], [1.624, 3.861, 2.055], [2.308, 7.944, 9.506], [4.436, 4.728, 1.903], [5.654, 10.998, 0.304], [7.666, 0.732, 8.406], [6.785, 9.841, 2.775], [5.346, 8.996, 4.996], [7.221, 3.932, 2.718], [4.17, 1.978, 8.087], [2.506, 3.632, 6.372], [6.498, 6.457, 2.511], [8.794, 1.816, 5.192]], "Pb": [[2.809, 9.096, 1.347], [1.912, 2.468, 8.692], [11.183, 1.885, 5.198], [9.166, 3.29, 7.871], [7.192, 2.61, 0.841], [11.071, 3.71, 11.017], [10.922, 9.881, 6.414], [7.855, 9.33, 0.641], [1.498, 1.66, 1.534], [0.277, 7.677, 4.167], [4.727, 8.78, 10.034], [4.806, 10.634, 6.864]], "Zr": [[7.654, 5.554, 9.968], [5.206, 3.452, 9.199], [2.255, 8.299, 7.418], [3.704, 0.495, 11.056], [8.05, 0.216, 6.358], [2.327, 11.039, 4.448], [10.498, 6.651, 8.482], [3.675, 8.16, 4.334], [7.644, 8.362, 8.101], [5.488, 5.072, 3.628], [9.631, 0.334, 9.466], [4.197, 2.546, 6.13], [5.446, 11.311, 2.269], [6.566, 0.067, 9.966], [1.504, 5.373, 6.526], [11.243, 7.007, 0.519], [7.326, 9.073, 4.645], [5.141, 6.381, 7.063], [2.542, 5.582, 1.512], [8.511, 6.003, 5.438], [11.39, 4.475, 3.009], [2.297, 5.871, 9.752], [7.109, 2.543, 4.333], [5.539, 6.109, 0.638], [0.827, 9.46, 10.18], [8.523, 6.013, 2.207]]}}, "structure_relaxed_by_dft": {"cubic_cell_side_angstrom": 11.614, "positions_angstrom": {"O": [[1.029, 9.789, 8.154], [0.728, 8.667, 0.61], [7.179, 4.604, 5.164], [6.245, 7.859, 0.094], [8.701, 10.523, 4.925], [9.648, 5.449, 7.001], [6.613, 1.3, 2.707], [10.305, 5.094, 1.294], [5.462, 1.841, 10.579], [10.769, 10.535, 10.238], [9.463, 7.582, 1.302], [0.789, 6.443, 2.298], [5.161, 4.372, 7.318], [2.253, 1.863, 10.921], [9.87, 11.557, 7.395], [10.47, 2.047, 9.473], [4.715, 6.32, 5.041], [5.075, 3.245, 4.406], [8.718, 7.259, 9.506], [6.293, 1.322, 5.831], [11.044, 2.581, 3.147], [4.397, 8.379, 7.563], [0.475, 5.077, 4.839], [7.31, 3.805, 9.029], [3.272, 4.143, 9.596], [3.696, 0.726, 1.473], [3.556, 6.381, 11.495], [2.707, 9.705, 5.874], [3.973, 10.367, 3.307], [1.103, 5.531, 11.441], [2.223, 7.164, 5.454], [3.276, 0.966, 5.316], [6.35, 6.773, 8.722], [8.466, 7.489, 3.998], [4.624, 11.103, 9.424], [7.084, 9.717, 9.54], [7.108, 9.968, 6.765], [9.56, 8.266, 7.367], [0.742, 5.028, 8.536], [7.094, 7.271, 6.307], [2.322, 10.599, 10.936], [1.843, 9.11, 3.445], [8.262, 0.454, 11.009], [11.355, 7.514, 10.142], [0.485, 0.039, 4.439], [9.575, 5.211, 3.813], [0.467, 7.21, 7.234], [3.082, 6.205, 7.721], [3.584, 7.093, 2.594], [9.729, 4.925, 9.716], [7.668, 5.424, 0.396], [5.671, 4.94, 10.604], [1.632, 3.858, 2.068], [2.315, 7.96, 9.511], [4.437, 4.733, 1.903], [5.653, 10.994, 0.288], [7.668, 0.74, 8.406], [6.801, 9.852, 2.767], [5.356, 8.987, 4.991], [7.227, 3.945, 2.713], [4.196, 1.979, 8.091], [2.511, 3.639, 6.371], [6.496, 6.469, 2.525], [8.802, 1.794, 5.162]], "Pb": [[2.823, 9.103, 1.338], [1.896, 2.494, 8.694], [11.187, 1.888, 5.215], [9.162, 3.274, 7.884], [7.202, 2.628, 0.807], [11.058, 3.702, 11.049], [10.927, 9.881, 6.394], [7.892, 9.351, 0.594], [1.485, 1.664, 1.547], [0.26, 7.689, 4.159], [4.729, 8.78, 10.033], [4.806, 10.668, 6.879]], "Zr": [[7.656, 5.574, 9.991], [5.205, 3.465, 9.208], [2.253, 8.31, 7.417], [3.694, 0.501, 11.063], [8.058, 0.212, 6.356], [2.335, 11.047, 4.447], [10.498, 6.65, 8.487], [3.675, 8.167, 4.334], [7.649, 8.37, 8.095], [5.488, 5.079, 3.632], [9.621, 0.312, 9.472], [4.205, 2.555, 6.133], [5.453, 11.313, 2.257], [6.554, 0.081, 9.963], [1.505, 5.378, 6.533], [11.243, 7.003, 0.523], [7.334, 9.069, 4.624], [5.142, 6.39, 7.066], [2.544, 5.574, 1.507], [8.525, 5.998, 5.456], [11.395, 4.483, 3.027], [2.29, 5.888, 9.763], [7.112, 2.545, 4.321], [5.541, 6.123, 0.643], [0.819, 9.457, 10.183], [8.522, 6.013, 2.223]]}}, "run_times": ["melt and quench on the learned potential PET-MAD-S 1.6 (with VASP's single points, to correct its pressure), 6 runs (100 to 102 atoms): 3,357 to 5,413 s each on 4 vCPUs (AMD EPYC, Intel Xeon).", "r²SCAN+rVV10 relaxation in VASP, 6 runs (100 to 102 atoms): 335 to 1,082 s each on 16 vCPUs (AMD EPYC, Intel Xeon).", "r²SCAN response to a field in VASP, 4 runs (100 atoms): 1,357 to 2,713 s each on 16 vCPUs (AMD EPYC, Intel Xeon).", "r²SCAN response to a field in VASP (again, by damped steps, as the Born charges had missed their sum rule), 4 runs (100 atoms): 3,363 to 4,603 s each on 16 vCPUs (AMD EPYC, Intel Xeon).", "r²SCAN+rVV10 force constants in VASP, 4 runs (100 atoms): 366 to 719 s each on 16 vCPUs (AMD EPYC).", "r²SCAN+rVV10 elastic constants in VASP, 6 runs (100 to 102 atoms): 722 to 1,812 s each on 16 vCPUs (AMD EPYC).", "HSE06 levels in VASP, 4 runs (100 atoms): 278 to 522 s each on 16 vCPUs (AMD EPYC, Intel Xeon).", "r²SCAN optical spectrum in VASP, 4 runs (100 atoms): 663 to 1,465 s each on 16 vCPUs (AMD EPYC, Intel Xeon)."]}